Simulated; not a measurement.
{"formula": "PbZrO3", "space_group": "Pbam", "property": "lattice thermal conductivity", "of": {"temperature_K": 300}, "method": {"name": "the phonons' Boltzmann equation with three-phonon, four-phonon and isotope scattering, and wave-like tunnelling between branches, on forces from r²SCAN", "program": "The DFT code, phono3py 4.13 and FourPhonon 1.3, with our own scripts for the force constants", "known_error": "In our tests near 300 K, some in PBEsol, crystals that were too anharmonic for this method or had imaginary modes came out at 0.3 to 4 times the measured value."}, "notes": ["Wavevectors q are in the reciprocal axes of the conventional cell.", "The vibrations are calculated without spin–orbit coupling, which can shift them with such heavy atoms.", "The remaining notes are on the crystal's structure and ground state.", "The gap in r²SCAN is typically 20 to 30% too narrow, by our tests.", "With spin–orbit coupling a gap in r²SCAN is usually too narrow, so it needn't be nearer the real one than the gap without."], "caution": "Some of these results are doubtful; see the notes after them.", "structure": {"cell": {"a": 5.915, "b": 11.827, "c": 8.219}, "sites": [["Pb", "4g", 0.2032, 0.1298, 0], ["Pb", "4h", 0.1942, 0.1237, 0.5], ["Zr", "8i", 0.2398, 0.376, 0.2504], ["O", "4e", 0, 0, 0.2966], ["O", "4f", 0, 0.5, 0.2691], ["O", "4g", 0.1987, 0.9036, 0], ["O", "4h", 0.2235, 0.8446, 0.5], ["O", "8i", 0.0326, 0.2383, 0.2201]], "relaxed_in": "r²SCAN", "starting_structure": "a measured one from the Crystallography Open Database"}, "values": {"conductivity_W_per_m_K": null}, "ground_state": {"method": "r²SCAN", "program": "dft", "energy_above_hull_meV_per_atom": 34, "magnetic_order": "none"}, "notes_on_the_results": {"notes": ["The conductivity isn't settled, since at 300 K the calculated widths of its phonons are on average 8.8% of their frequencies, and we trust this perturbation theory only up to 8%. The fitted force constants give no imaginary phonon.", "The solution itself came to 1.12 W/(m K), as a mean over directions. That and the figures below may be far off, and count as no values. In our tests, crystals that were too anharmonic mostly came out at 0.4 to 0.9 times their measured conductivities, but CuI at 4 times. The force constants were fitted to the forces in 36 randomly displaced supercells, with Born charges found by perturbation theory with r²SCAN.", "By direction, the solution came to 1.02 W/(m K) along a, 1.21 along b and 1.13 along c.", "The heat capacity is 2.42 MJ/(m³ K). In displacements as large as classical thermal motion's, the cubic forces are 15% of the harmonic ones. The strongest bonds set that figure, which says little of a loosely held atom. Over all the modes, most of which carry little heat, the phonons' widths are on average 8.8% of their frequencies. Four-phonon collisions make 25% of the scattering of those that carry the heat.", "Half of the heat is carried by phonons below 140 cm⁻¹, and nine tenths below 392, in a spectrum that reaches 774. Half is carried by free paths of over 0.82 nm, in modes that hold 7.7% of the heat capacity. Half is carried by phonons that are faster than 1.6 km/s, and half by those that live longer than 0.52 ps. These medians follow whichever modes still carry the heat, so more scattering can raise them.", "By frequency, in steps of 50 cm⁻¹ from zero, the shares of the heat are 27, 14, 15, 16, 7, 7, 2, 2, 4 and 1%, with 4% above 500. By branch, counted from the lowest at each wavevector, the first 6 carry 9, 12, 2, 0, 3 and 0%, and the other 114 together 73%.", "These are the 8 modes with the largest shares of the heat on this mesh of 105 wavevectors, each with its number of equivalent wavevectors, its frequency, speed and lifetime, and their joint share: branch 2 at q = (0, 1/3, 0), ×2, 27 cm⁻¹, 2.5 km/s, 8.7 ps, 4.1%; branch 2 at q = (0, 0, 1/5), ×2, 22 cm⁻¹, 2.3 km/s, 10.0 ps, 3.1%; branch 5 at q = (0, 0, 1/5), ×2, 42 cm⁻¹, 4.2 km/s, 2.8 ps, 2.9%; branch 1 at q = (1/7, 0, 0), ×2, 19 cm⁻¹, 2.1 km/s, 10 ps, 2.6%; branch 1 at q = (0, 1/3, 0), ×2, 25 cm⁻¹, 2.0 km/s, 6.4 ps, 2.1%; branch 1 at q = (0, 0, 1/5), ×2, 21 cm⁻¹, 2.0 km/s, 7.8 ps, 1.9%; branch 2 at q = (0, 1/3, 1/5), ×4, 32 cm⁻¹, 1.7 km/s, 4.2 ps, 1.4%; branch 2 at q = (1/7, 1/3, 0), ×4, 31 cm⁻¹, 1.8 km/s, 2.8 ps, 1.1%. The modes nearest Γ also stand for the longer waves that the mesh misses, so their shares, and those of the lowest frequencies, depend on the mesh. The four-phonon rates are sampled at random, so the lifetime and share of a mode that is scattered mostly that way can be far off.", "It would be 17% higher without four-phonon scattering, 1% higher with one isotope of each element, and the same by relaxation times. Tunnelling between modes gives 65% of it, or 0.73 W/(m K), which is left out of the shares of the heat above. Tunnelling isn't calculated again for any figure in grains, with one isotope or without four-phonon scattering. Our own correction for the longest sound waves, which phono3py's mesh samples poorly, gives 3% of the conductivity. In grains of 100 nm, whose walls scatter every phonon, it is 1.11 W/(m K), or 99% as much.", "At 300 K its phonons are strongly damped. Heat then also shifts their frequencies, which is left out, and can change the value by a third or more.", "In its harmonic spectrum, by frozen waves, a mode at Γ or on the zone's boundary is too soft, beside the calculation's noise, to be sure of its frequency or that it's real.", "The remaining notes are on the crystal's structure and ground state.", "The ground state's band edges weren't searched for again with spin–orbit coupling, so its gap with that may be too wide."]}, "run_times": {"this_property": ["Drawing of randomly displaced supercells: 5 s on 4 vCPUs (AMD EPYC).", "r²SCAN single point, 40 runs: from 15 s (120 atoms, 2 k-points) to 5.5 min (200 atoms, 6 k-points) on 16 vCPUs (AMD EPYC), summing to 34 min.", "r²SCAN DFPT permittivity and Born charges with their ground state (40 atoms, 16 k-points, 256-point k-mesh for the field's response in a reduced basis): 12 min on 16 vCPUs (AMD EPYC).", "phono3py and FourPhonon, phonon Boltzmann transport with three-phonon scattering and randomly sampled four-phonon processes, after a fit of force constants to given forces (40 atoms, 105 three-phonon q-points): 10 min on 16 vCPUs (AMD EPYC).", "Together these used 15 vCPU-hours."]}}